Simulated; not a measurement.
{"formula": "CuMn2(PO4)3", "space_group": "P-1", "property": "band gap and magnetic moments under pressure", "method": {"name": "r²SCAN+U (U = 1.7 eV on Mn), from cells of slightly less and more volume with the shape and atoms relaxed, at 0 K", "program": "dft", "known_error": "In our tests of r²SCAN on nine mostly stiff crystals without moments, the gap's dE/d ln V was on average 1.0 eV from the measured one and its dE/dP 7 meV per GPa, though a soft crystal's error per GPa can be many times that, and those tests say nothing of a magnet's slopes."}, "notes": ["The remaining notes are on the crystal's structure and ground state.", "r²SCAN binds monovalent Cu in oxides too weakly against divalent Cu and the metal, by about 0.1 eV for each Cu atom in our test against measurement. So it makes Cu₂O unstable against CuO and Cu, though the real one is stable.", "r²SCAN+U can choose the wrong magnetic order, or give one to a crystal that really has none.", "With a U, an order of the d orbitals can distort a crystal far more than it really does."], "caution": "Some of these results are doubtful; see the notes after them.", "values": {"gap_slope_with_pressure_meV_per_GPa": null, "gap_slope_with_log_volume_eV": null, "least_direct_gap_slope_with_log_volume_eV": null, "log_moment_slope_with_log_volume": 0.11, "hydrostatic_bulk_modulus_GPa": 76.6}, "structure": {"cell": {"a": 8.076, "b": 8.341, "c": 8.351, "alpha": 60.43, "beta": 61.3, "gamma": 87.26}, "sites": [["Cu", "1a", 0, 0, 0], ["Cu", "1e", 0.5, 0.5, 0], ["Mn", "2i", 0.0603, 0.3525, 0.2953], ["Mn", "2i", 0.4307, 0.1385, 0.7166], ["P", "2i", 0.2425, 0.0472, 0.1985], ["P", "2i", 0.2601, 0.7627, 0.7699], ["P", "2i", 0.2755, 0.4763, 0.4661], ["O", "2i", 0.0552, 0.689, 0.8366], ["O", "2i", 0.0729, 0.8843, 0.3946], ["O", "2i", 0.0945, 0.4917, 0.6326], ["O", "2i", 0.2228, 0.0931, 0.9991], ["O", "2i", 0.2365, 0.919, 0.8298], ["O", "2i", 0.2533, 0.2324, 0.1964], ["O", "2i", 0.2623, 0.4888, 0.2817], ["O", "2i", 0.2939, 0.2725, 0.5902], ["O", "2i", 0.3347, 0.6072, 0.8909], ["O", "2i", 0.392, 0.8651, 0.5234], ["O", "2i", 0.4444, 0.0147, 0.1518], ["O", "2i", 0.4547, 0.6338, 0.3488]], "relaxed_in": "r²SCAN+U (U = 1.7 eV on Mn)", "starting_structure": "a calculated one from the Alexandria database"}, "ground_state": {"method": "r²SCAN+U", "program": "dft", "energy_above_hull_meV_per_atom": 50, "band_gap_eV": 0.55, "magnetic_order": "ferrimagnetic", "kind_of_order_is_decided_in_this_method": false}, "notes_on_the_results": {"notes": ["With 2% less and more volume (steps of 0.02 in ln V), and the shape and atoms relaxed, in the same magnetic order, the pressure changes by +1.55 and −1.52 GPa, which is a bulk modulus of 76.6 GPa. Each 1% of volume changes a by 0.15%, b by 0.34% and c by 0.31%, and the angles too.", "The r²SCAN+U gap changes by +26 meV when squeezed and by −14 meV when stretched. Those make no single slope. The squeezed side alone gives a dE/d ln V of −1.30 eV and the stretched side −0.69, and neither counts as a result.", "The least direct gap changes by +4 meV when squeezed and by +7 meV when stretched. Those make no single slope. The squeezed side alone gives a dE/d ln V of −0.22 eV and the stretched side 0.35, and neither counts as a result.", "The integral of the spin density's size, which is 0.47 μB per atom, changes by −0.22% when squeezed and by +0.20% when stretched, so d ln m/d ln V is 0.11. The net moment doesn't change.", "The remaining notes are on the crystal's structure and ground state.", "The crystal's relaxation moved far from the starting structure.", "The crystal's relaxation began in space group R-3c with 36 atoms in the primitive cell, and didn't keep that symmetry.", "The magnetic order is undecided, since the lowest states are too close to rank with confidence.", "The crystal has moments on Cu, which has no U, and in our tests on such compounds the gap in r²SCAN+U was typically a third of HSE06's."]}, "run_times": {"this_property": ["r²SCAN+U relaxation in a fixed cell, 11 runs (36 atoms, 5×5×5 k-mesh, spin-polarised): from 1.9 min (3 steps) to 11 min (8 steps) on 16 vCPUs, summing to 54 min.", "r²SCAN+U single point with band energies, 3 runs (36 atoms, 5×5×5 k-mesh, spin-polarised): from 38 s to 2.0 min (both of those: bands at 51 k-points) on 16 vCPUs, summing to 3.3 min.", "Together these used 15 vCPU-hours."]}}